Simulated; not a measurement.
{"formula": "TiIr5Al4", "space_group": "P4/mmm", "property": "Mössbauer parameters", "of": {"nucleus": "193Ir"}, "method": {"name": "r²SCAN", "program": "dft", "known_error": "These runs use's own PAW data, which differ from the ground state's."}, "notes": ["Spin–orbit coupling is left out, which can move the gradients at and beside Ir. In our tests it moved some heavy elements' by next to nothing, and Bi's in Bi₂Se₃ by over half."], "structure": {"cell": {"a": 2.946, "c": 15.819}, "sites": [["Ti", "1a", 0, 0, 0], ["Ir", "1d", 0.5, 0.5, 0.5], ["Ir", "2h", 0.5, 0.5, 0.1123], ["Ir", "2h", 0.5, 0.5, 0.3086], ["Al", "2g", 0, 0, 0.2084], ["Al", "2g", 0, 0, 0.4033]], "relaxed_in": "r²SCAN", "starting_structure": "a calculated one from the Open Quantum Materials Database"}, "values": {"sites": {"Ir1": {"isomer_shift_mm_per_s": -0.4, "quadrupole_splitting_mm_per_s": 0.95, "Vzz_1e21_V_per_m2": 6.17, "asymmetry": 0, "Vzz_axis": "along c"}, "Ir2": {"isomer_shift_mm_per_s": 0.54, "quadrupole_splitting_mm_per_s": 0.68, "Vzz_1e21_V_per_m2": 4.39, "asymmetry": 0, "Vzz_axis": "along c"}, "Ir3": {"isomer_shift_mm_per_s": -0.44, "quadrupole_splitting_mm_per_s": 0.9, "Vzz_1e21_V_per_m2": 5.86, "asymmetry": 0, "Vzz_axis": "along c"}}, "mean_isomer_shift_mm_per_s": -0.04}, "ground_state": {"method": "r²SCAN", "program": "dft", "energy_above_hull_meV_per_atom": 15, "magnetic_order": "none"}, "notes_on_the_results": {"notes": ["The parameters are for atoms at rest. Velocities are for the γ ray of 73 keV. The splitting has the sign of eQVzz, for the ground level's tabulated quadrupole moment Q of +751 mb (Stone, IAEA, INDC(NDS)-0833, 2021). A site's number counts its element's sites in the structure's order.", "By Löwdin's projections in the DFT code, Ir1's d orbitals hold 8.19 electrons, and dxy + dx²−y² − (dxz + dyz)/2 − dz² is 0.00, with z along the axis of Vzz; Ir2's d orbitals hold 8.10 electrons, and dxy + dx²−y² − (dxz + dyz)/2 − dz² is −0.10, with z along the axis of Vzz; Ir3's d orbitals hold 8.20 electrons, and dxy + dx²−y² − (dxz + dyz)/2 − dz² is −0.03, with z along the axis of Vzz. These counts move charge from anions to cations, so they compare only between sites with like neighbours, and to about 0.03 electron. A positive imbalance makes Vzz more positive, but uneven p orbitals, which aren't counted, often outweigh it.", "The isomer shift is against Ir metal, from the density at the nucleus by a straight line that is fitted to the measured shifts of 7 sites. So few sites make the known error itself unsure, and five of them are complex ions, which we calculated in salts of our own choice."]}, "run_times": {"this_property": ["r²SCAN single point with electric field gradients (10 atoms, 2,904 k-points): 89 s on 4 vCPUs (Intel Xeon).", "r²SCAN single point with electric field gradients on a coarser k-mesh as a check (10 atoms, 1,350 k-points): 37 s on 4 vCPUs (Intel Xeon).", "r²SCAN single point (10 atoms, 676 k-points): 14 s on 4 vCPUs (AMD EPYC).", "Together these used 9.3 vCPU-minutes."]}}